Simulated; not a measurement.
{"formula": "Ni2ZrIn", "space_group": "Fm-3m", "property": "surface energy and work function", "of": {"face": "(1 1 1)", "terminations": ["Zr, with Ni at 0.90 Å beneath it as cut", "Ni, with In at 0.90 Å beneath it as cut"]}, "method": {"name": "r²SCAN on a slab", "program": "dft", "known_error": "In our r²SCAN tests, work functions were 0.2 eV too low on average and up to 0.7 (37 faces of 16 crystals), and five elements' mean surface energies within 21% of measurement; compounds' are untested."}, "notes": ["The slab has no spin, so any moment that Ni would take up at the face is left out.", "The surface stress is rough: in our test on one face of a metal, it went from 0.8 to 1.9 N/m with the mesh and the thickness.", "The cut breaks 23.5 Ni–Zr (2.71 Å), 17.6 Ni–Ni (3.13 Å), 17.6 Zr–In (3.13 Å) and 11.8 Ni–In (2.71 Å) bonds per nm², for the two new faces together.", "The slab's two sides differ, so its energy and stress are their means, and any pair of numbers is in the order of the terminations.", "The slab is bare and stoichiometric. A learned potential (PET-OMat) chose its cut and starting positions, from which r²SCAN relaxed it, with its middle held. A reconstruction may have been missed, and no other thickness was tried."], "structure": {"cell": {"a": 6.269}, "sites": [["Ni", "8c", 0.25, 0.25, 0.25], ["Zr", "4a", 0, 0, 0], ["In", "4b", 0.5, 0.5, 0.5]], "relaxed_in": "r²SCAN", "starting_structure": "a calculated one from the Materials Project", "slab": {"atoms": 16, "thickness_A": 14.5, "surface_cell": {"a": 4.43, "b": 4.43, "gamma": 120.0}}}, "values": {"mean_surface_energy_J_per_m2": 1.92, "work_function_eV": [2.8, 4.07], "mean_tensile_surface_stress_averaged_over_directions_N_per_m": 2.2, "outer_atoms_move_out_from_slab_middle_A": [{"Zr": -0.12}, {"Ni": -0.39}]}, "ground_state": {"method": "r²SCAN", "program": "dft", "energy_above_hull_meV_per_atom": 1, "magnetic_order": "none"}, "notes_on_the_results": {"notes": ["Another cut of this face gives 1.89 J/m²."]}, "run_times": {"this_property": ["The learned potential PET-OMat, first guess at the structure, which DFT may not use (4 atoms): 13 s on 4 vCPUs (Intel Xeon).", "The learned potential PET-OMat, screening and relaxations of candidate slabs, 3 runs (at most 112 atoms): from 19 s (1 face) to 2.1 min (8 faces) on 16 vCPUs, summing to 2.9 min.", "r²SCAN relaxation in a fixed cell, 5 runs (cell with vacuum): from 18 s (16 atoms, 81 k-points, 5 steps) to 89 s (40 atoms, 36 k-points, 5 steps) on 16 vCPUs (AMD EPYC), summing to 3.5 min.", "r²SCAN single point, 6 runs: from 21 s (16 atoms, 169 k-points, cell with vacuum) to 66 s (32 atoms, 104 k-points, cell with vacuum) on 16 vCPUs (AMD EPYC), summing to 4.0 min.", "r²SCAN single point, 4 runs: from 34 s (4 atoms, 3,042 k-points) to 67 s (4 atoms, 3,510 k-points) on 4 vCPUs (AMD EPYC), summing to 3.3 min.", "Together these used 3.0 vCPU-hours.", "These runs were for 5 cuts of its faces together."]}}